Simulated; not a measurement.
{"material": "amorphous Sn₆₂In₂₇Al₁₁ oxide", "nominal_atomic_percent": {"Al": 3.91, "In": 9.61, "O": 64.41, "Sn": 22.06}, "how_its_cells_were_made": "The learned potential PET-MAD-S 1.6 cooled 6 melts of about 103 atoms (starting temperature 3300 to 3700 K) at 73 to 82 K/ps, with its pressure corrected to DFT's, to 45% of their starting temperature, and then to 300 K in a few ps. VASP, in r²SCAN+rVV10 without spin, then relaxed each glass's atoms and volume at 0 K. Springs kept the hot anions from pairing. So fast a quench leaves more disorder than a real glass has, and the composition may really crystallise or unmix.", "cell": "Number 4 of 6. One cell's values scatter about the glass's.", "atoms_in_the_cell": {"Al": 4, "In": 10, "O": 67, "Sn": 23}, "structure": {"method": "A learned potential's quench, last relaxed in r²SCAN+rVV10 by our DFT code.", "cubic_cell_side_angstrom": 10.854, "positions_angstrom": {"Al": [[7.56, 4.2, 9.63], [1.96, 4.52, 4.04], [7.0, 7.4, 9.35], [7.42, 2.49, 1.62]], "In": [[9.63, 3.0, 6.76], [3.95, 6.34, 5.53], [9.94, 6.07, 8.78], [10.01, 3.05, 10.66], [4.57, 10.2, 9.64], [6.92, 0.39, 4.3], [2.21, 8.59, 7.73], [4.48, 0.55, 1.98], [8.1, 8.23, 3.75], [2.58, 9.92, 4.68]], "O": [[8.81, 6.25, 4.83], [10.54, 1.01, 6.66], [2.96, 1.94, 1.59], [9.45, 2.77, 4.63], [6.57, 9.71, 2.92], [3.43, 4.36, 8.48], [6.44, 9.02, 8.57], [1.0, 8.8, 5.97], [2.02, 9.34, 2.72], [0.62, 9.68, 0.35], [7.61, 5.83, 10.42], [7.91, 2.97, 0.01], [10.3, 8.4, 4.05], [6.36, 2.34, 4.8], [3.98, 8.5, 5.31], [0.23, 4.88, 4.45], [5.73, 2.33, 2.2], [0.98, 10.04, 8.45], [1.21, 5.76, 9.25], [2.98, 8.12, 9.73], [4.81, 3.19, 10.75], [5.39, 6.75, 9.95], [2.82, 6.64, 7.38], [9.91, 6.22, 2.43], [5.71, 0.97, 8.83], [8.65, 10.21, 4.67], [2.42, 0.73, 6.23], [9.19, 9.75, 7.7], [1.21, 3.28, 10.81], [7.34, 6.82, 2.31], [5.13, 5.14, 2.03], [7.17, 8.23, 0.18], [2.7, 4.31, 5.79], [2.2, 6.4, 4.38], [9.13, 9.01, 1.76], [0.74, 3.13, 7.58], [5.41, 6.82, 7.13], [9.17, 4.0, 8.76], [0.05, 1.15, 9.73], [0.36, 0.02, 4.17], [10.11, 3.28, 2.09], [1.6, 2.67, 4.2], [4.02, 0.55, 4.06], [8.02, 6.7, 8.01], [8.01, 1.71, 7.38], [6.24, 3.79, 8.52], [8.39, 10.66, 10.09], [4.31, 8.17, 1.55], [0.11, 6.06, 6.85], [0.3, 0.83, 1.75], [3.1, 10.49, 0.35], [8.11, 0.95, 2.11], [5.71, 10.74, 0.47], [3.87, 3.6, 3.73], [3.96, 9.67, 7.74], [7.87, 4.25, 6.29], [1.07, 7.24, 1.13], [7.63, 3.94, 2.7], [2.8, 1.43, 9.2], [4.56, 2.49, 6.81], [10.07, 5.29, 0.03], [6.38, 10.65, 6.34], [9.63, 7.86, 9.95], [5.75, 5.32, 5.0], [6.95, 8.04, 5.47], [3.19, 5.52, 0.23], [2.0, 4.58, 2.25]], "Sn": [[1.16, 5.35, 0.55], [3.63, 6.22, 9.27], [5.7, 6.89, 1.15], [1.26, 1.16, 7.87], [7.43, 10.81, 8.17], [10.19, 9.82, 9.63], [0.27, 6.83, 4.95], [10.82, 1.92, 3.41], [3.33, 2.19, 5.17], [1.7, 4.85, 7.46], [7.25, 6.19, 6.21], [7.49, 10.13, 1.09], [1.68, 1.21, 0.23], [6.53, 2.85, 6.73], [0.07, 9.7, 2.41], [3.69, 3.83, 1.38], [2.49, 8.54, 0.83], [8.93, 6.9, 0.86], [10.19, 10.09, 5.86], [5.84, 3.94, 3.56], [4.48, 2.66, 8.93], [5.48, 8.86, 6.63], [9.34, 4.63, 3.48]]}}, "density": {"method": "The volume that VASP's r²SCAN+rVV10 gave after the learned potential's quench.", "known_error": "It was 4% from the measured density (root mean square) in 45 oxide glasses and dense films.", "g_per_cm3": 6.57}, "thermal_conductivity": {"method": "Calculated by the harmonic theory of Allen and Feldman, in r²SCAN+rVV10 without spin, by our plane-wave PAW DFT code. That relaxed the cell's atoms again at its volume, to 0.003 eV/Å, and found its force constants by perturbation theory, at 500 eV and Γ. They were interpolated to 4×4×4 wavevectors, with the long-ranged forces of the Born charges. A mode's diffusivity sums its couplings to the others by the heat flux, and we gave that sum's delta function a Gaussian's standard deviation of 1.1 meV, which is four spacings of the lower half of the modes. The modes have Bose–Einstein statistics, and the structure is frozen at every temperature. Anharmonicity, the long free paths of sound waves, any electrons' heat and a film's interfaces are left out.", "known_error": "It usually reads low, and it failed its check on films. For about 55 bulk oxide glasses at room temperature, it gave a median 0.8 of the measured value, and 0.65 to 1.1 for eight in ten. About a quarter of those were measured as diffusivities, which we multiplied by our own heat capacities. For 19 oxide and nitride films the median was 0.8 too, but that range was 0.5 to 1.6, and it predicted the changes between one laboratory's films no better than assuming none. In–Zn and In–Ga–Zn oxides read 0.45 to 0.75, and no oxide of Hf or Zr could be checked. Other temperatures are nearly unchecked, and the cold values can be much lower still, as Si₃N₄'s was at 100 K.", "at_300_k_w_per_m_k": 0.85, "along_x_y_and_z_at_300_k_w_per_m_k": [0.873, 0.813, 0.865], "by_temperature_w_per_m_k": {"100 K": 0.451, "150 K": 0.607, "200 K": 0.718, "250 K": 0.795, "300 K": 0.85, "400 K": 0.918, "500 K": 0.956, "600 K": 0.978}}, "dielectric_response": {"method": "Perturbation theory in r²SCAN+rVV10 by our DFT code, on a shifted 2×2×2 mesh, with the ions' part from the harmonic modes at Γ. One soft mode can dominate that part in a cell.", "known_error": "These weren't themselves checked against measurements. In 356 oxide cells both constants were a median 2% above those of a method in VASP, whose static constant erred by about 25% against measured oxides. That one was 1.6 to 1.8 times too high for five of nine films with much La or Zr, and only 0.4 to 0.6 of the four highest measured constants, those of Nb₂O₅, SrTa₂O₆, LaLuO₃ and a bismuth borate.", "electronic_dielectric_constant": 4.3, "static_dielectric_constant": 16.2, "mean_born_charges_e": {"Al": 3.0, "In": 3.4, "O": -2.11, "Sn": 4.15}}, "run_times": ["r²SCAN+rVV10 relaxation, perturbation theory with a field and Allen–Feldman sums in our DFT code (104 atoms): 754 s on 16 vCPUs (AMD EPYC)."]}